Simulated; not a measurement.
{"formula": "CsRbGeS3", "space_group": "C2/m", "property": "band gap under pressure", "method": {"name": "r²SCAN+rVV10, from cells of slightly less and more volume with the shape and atoms relaxed, at 0 K", "program": "dft", "known_error": "In our tests of r²SCAN on nine mostly stiff crystals without moments, the gap's dE/d ln V was on average 1.0 eV from the measured one and its dE/dP 7 meV per GPa, though a soft crystal's error per GPa can be many times that."}, "notes": ["The remaining notes are on the crystal's structure and ground state.", "The gap in r²SCAN+rVV10 is typically 20 to 30% too narrow, by our tests."], "caution": "Some of these results are doubtful; see the notes after them.", "structure": {"cell": {"a": 13.601, "b": 7.005, "c": 9.866, "beta": 126.31}, "sites": [["Cs", "4i", 0.1996, 0, 0.8181], ["Rb", "4i", 0.4198, 0, 0.6424], ["Ge", "4i", 0.1207, 0, 0.1866], ["S", "4g", 0, 0.2394, 0], ["S", "4i", 0.116, 0, 0.401], ["S", "4i", 0.2987, 0, 0.2379]], "relaxed_in": "r²SCAN+rVV10", "starting_structure": "a calculated one, made by putting other elements into a structure from the Materials Project or the Crystallography Open Database and relaxing it with the learned potential PET-OMat"}, "values": {"gap_slope_with_pressure_meV_per_GPa": 0.1, "gap_slope_with_log_volume_eV": 0.0, "least_direct_gap_slope_with_log_volume_eV": -0.63, "hydrostatic_bulk_modulus_GPa": 19.1}, "ground_state": {"method": "r²SCAN+rVV10", "program": "dft", "energy_above_hull_meV_per_atom": 0, "band_gap_eV": 2.68, "magnetic_order": "none"}, "notes_on_the_results": {"notes": ["With 2% less and more volume (steps of 0.02 in ln V), and the shape and atoms relaxed, the pressure changes by +0.40 and −0.36 GPa, which is a bulk modulus of 19.1 GPa. Each 1% of volume changes a by 0.40%, b by 0.35% and c by 0.38%, and the angles too.", "The r²SCAN+rVV10 gap changes by 0 meV when squeezed and by 0 meV when stretched, so dE/d ln V is 0.00 eV and dE/dP is 0.1 meV per GPa.", "The least direct gap changes by +13 meV when squeezed and by −12 meV when stretched, so its dE/d ln V is −0.63 eV and its dE/dP is 33.0 meV per GPa.", "A slope of under 1 eV in the volume is within the method's error, so even its sign is unsure."]}, "run_times": {"this_property": ["r²SCAN+rVV10 relaxation in a fixed cell, 7 runs (12 atoms, 108 k-points): from 6 s (3 steps) to 30 s (5 steps) on 16 vCPUs, summing to 2.1 min.", "r²SCAN+rVV10 single point with band energies, 3 runs (12 atoms, 30 k-points): from 7 s (bands at 35 k-points) to 13 s (bands at 48 k-points) on 16 vCPUs (Intel Xeon), summing to 28 s.", "Together these used 42 vCPU-minutes."]}}